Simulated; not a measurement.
{"title": "Selective deposition: a molecule's loss from a full layer of hexyne [3-hexyne] on Cu₂O(100) with 5.6 bridging OH per nm² (a model of copper's native oxide), by heat", "notation": "A star marks what is bound to the surface. Where an atom or a bond is called the face's, it may be the layer's.", "scope": "Only a few sorts of loss were searched, and “the by-product” is whatever leaves the layer. The molecule's going back as it came isn't among them. A step that takes a proton of the face's was tried only for a molecule with one nearby. No other isomer of what leaves was searched.", "series": [{"series": "Selective deposition: a molecule's loss from a layer of hexyne [3-hexyne] on each surface, by heat", "what_changes": "the surface"}, {"series": "Selective deposition: a molecule's loss from a layer of each inhibitor on Cu₂O(100) with 5.6 bridging OH per nm² (a model of copper's native oxide), by heat", "what_changes": "the inhibitor"}], "method": {"slab": "The slab was cut from the bulk crystal, with 4 planes of Cu, and an H on each outer O of both sides, so that every Cu is Cu(I) with two bonds. The whole slab was relaxed, and its lower half then held. Three anneals of 1.5 ps from 550 K in r²SCAN+rVV10 found no lower form. It carries a layer of C₆H₁₁ from hexyne, held by C–O and C–Cu bonds, in place of some of the face's H (hexyne + H* → C₆H₁₁*), with 4 in the cell, or 2.8 per nm². Learned potentials proposed that packing, and it's full by our own criterion. For each sort of loss up to three molecules were tried, from the half that the potential finds better held (or the nearest pairs, for a disulfide), and the easiest is given. A weaker one may go sooner, and the last ones later. For this record DFT relaxed all but the 56 held atoms of the slab's 184 (Cu₆₄C₂₄H₅₆O₄₀), in a periodic cell of 11.96 by 11.96 Å at 90° (1.43 nm²) that is 30 Å high.", "dft": "Plane-wave PAW DFT, with a cutoff of 540 eV (around which the plane waves fade out), the Γ point alone, Gaussian smearing of 0.01 eV and a dipole correction. Each gas is one molecule in a box, at the same cutoff. Structures were converged on r²SCAN+rVV10's own forces, to 0.03 eV/Å unless a doubt says otherwise, by our optimiser, in which a learned potential only chooses the next point. Each energy is then a single point with a search for lower electronic states, magnetic ones included. The values in HSE06-D3(BJ), optB88-vdW and rev-vdW-DF2 are such single points on r²SCAN+rVV10's structures, and not those methods' own minima or saddles. ωB97M-V was run only where r²SCAN+rVV10 gives the slab a gap of over 1.2 eV in all the states concerned.", "search_for_reactions": "The sorts of reaction were chosen by rule, from the molecule's groups and the face's sites. Each was searched with the potential PET-MAD (PET-MAD-S 1.6, learned from r²SCAN without spin), with D3(BJ) added, from many conformers at a few sites of each kind, by climbing from half-made bonds and by driving them. DFT followed the likeliest paths of the likeliest sorts, going by their tops and by how firmly their products are held. A product is its own path's, and a lower one may lie at another site. A saddle has a negative curvature in DFT, and was followed down on both sides. No barrier was searched for between the layer and a path's own start. A lower path, or another reaction altogether, may exist.", "warnings": "The optimiser's points go through the program's interface for dynamics, which can warn of a trajectory's energy whenever the search jumps to an unrelated structure. A real change of electronic state at a given structure shows against its single point, and is then listed as a doubt.", "states": "All of these are r²SCAN+rVV10's, unless a key names another method. An atom's number is its place in the cell, and a bonded neighbour is any atom within about 1.3 times the sum of the covalent radii, which at a saddle can be a mere contact. Energies count from the surface before the step, with any arriving gas far away. An imaginary wavenumber is from DFT's curvature along a direction that the optimiser's model gave, so its size is a lower limit. A slab's gap and edges are those of the whole thin slab at its k-points, surface states and underside included, so they aren't the material's own. Where a molecule has no bound empty level, its LUMO is a state of its box. The dipole is the whole cell's, and is positive where its positive end is on top. Lists of vibrations hold the other atoms still, and so can give a smaller imaginary one. Positions are those of the molecule and the atoms that hold it, with the vacuum along +z."}, "known_errors": ["This method's transition states missed our check against measurements: r²SCAN+rVV10 put 18 of 19, mostly of small molecules on silicon and metals, lower against the gas than experiments do, and was off by 0.38 eV on average (76% of their mean size, or 3.7 decades in a rate at 250 °C), and rev-vdW-DF2 by 0.30 eV (59%). A second check judged r²SCAN+rVV10's mean errors by pass marks that we fixed beforehand. Its measurements are mostly of small molecules, and its desorptions mostly of weakly bound ones, near 200 K. The 55 free-energy barriers to desorption from metals were 22% off, mostly too high, which passes, but is no better than guessing one value for all (rev-vdW-DF2 was 30% off, mostly too low, and misses). Without Au and Ag r²SCAN+rVV10's error is 32%, which would miss. The 31 on bare oxides and graphite were 18% off, which passes (rev-vdW-DF2 was 29% off, and misses). The 20 prefactors of desorption were 1.5 decades off, mostly too high, which only just passes, but is no better than guessing one value for all. The 16 free-energy barriers to a first reaction on metals were 26% off, mostly too low, which misses (rev-vdW-DF2 was 26% off, mostly too low, and misses). The 14 free-energy barriers to a layer's decomposition on metals were 51% off, mostly too high, which misses, and is no better than guessing one value for all (rev-vdW-DF2 was 50% off, and misses). The worst was four times too high, in a perfect layer that left its fragments no free site, and 3 more layers gave no value. The 10 chances that a precursor reacts at a collision were 4.2 decades off, too high in 8, which misses, and is no better than guessing one value for all (rev-vdW-DF2 was 4.0 decades off, too high in 8, and misses). About half of those references are our estimates from the dose that saturates a face, whereas the calculation is for its best site. The 12 chances that H₂ or CH₄ reacts at a collision with a metal were 1.6 decades off, too high in 12, which passes (rev-vdW-DF2 was 1.0 decades off, too high in 10, and passes). The 43 full layers' densities were 27% off, which misses. On metals the outcome was right for 42 of 43 molecules that react on heating, and 18 of 27 that leave whole, which misses. Another 5 of its slowest cases hadn't ended. No rate was checked for a precursor of Mo, Ru or Hf, on a native oxide, or for any precursor on a layer.", "Outside the rates, energies are electronic ones, extrapolated to no smearing, with no zero-point, thermal or entropy terms and no spin–orbit coupling. They hold for this slab and coverage, and the slab's size wasn't varied for this case.", "The layer is one small, perfect patch, and its neighbours' rearranging adds noise to every energy. A molecule beside a gap, a step or an earlier loss may go much sooner. One that has made further bonds to the face or to its neighbours, which this layer leaves out, may go much later.", "These are calculated steps on ideal slabs, and no forecast of whether or where a film grows, even where the methods agree. A rule that we built on such steps called 22 of 50 published cases of selective deposition rightly (44%), where always saying “no selectivity” gets 25."], "doubts": ["A real native oxide is disordered, can have Cu(II) at its top, and has the metal beneath it. This slab has none of those, and no Cu that lacks a bond.", "The C₆H₁₂O that leaves is the enol. The ketone wasn't searched, and may leave sooner."], "reactions": [{"sort": "leaving with a proton of the face's", "equation": "C₆H₁₁O* + H* → C₆H₁₂O", "reacting_bonds": {"where_the_path's_search_began": "with the proton of an OH bonded to two Cu, for the first molecule that was tried", "bonds_to_form": ["H116–O99"], "bonds_to_break": ["O104–H116"], "bonds_free_to_break_or_stay": ["C154–Cu91", "C155–Cu91", "O99–Cu83"]}, "outcome": "One saddle was found on the path.", "values": [{"quantity": "energy of the highest saddle, from the surface before it", "eV": {"r²SCAN+rVV10": 1.47, "HSE06-D3(BJ)": 1.59, "optB88-vdW": 1.44, "rev-vdW-DF2": 1.42}, "agreement": "The slab's 4 methods with dispersion agree on the sign, and span 0.17 eV, or 12% of r²SCAN+rVV10's value."}, {"quantity": "reaction energy with all the products on the surface, from the surface before it", "eV": {"r²SCAN+rVV10": 1.45, "HSE06-D3(BJ)": 1.6, "optB88-vdW": 1.42, "rev-vdW-DF2": 1.4}, "agreement": "The slab's 4 methods with dispersion agree on the sign, and span 0.20 eV, or 14% of r²SCAN+rVV10's value."}, {"quantity": "reaction energy with the by-product in the gas, from the surface before it", "eV": {"r²SCAN+rVV10": 2.95, "HSE06-D3(BJ)": 3.12, "optB88-vdW": 2.96, "rev-vdW-DF2": 2.62}, "agreement": "The slab's 4 methods with dispersion agree on the sign, and span 0.50 eV, or 17% of r²SCAN+rVV10's value."}, {"quantity": "desorption energy of the by-product, which includes the surface's relaxation afterwards, with no barrier searched for", "eV": {"r²SCAN+rVV10": 1.5, "HSE06-D3(BJ)": 1.52, "optB88-vdW": 1.55, "rev-vdW-DF2": 1.22}, "agreement": "The slab's 4 methods with dispersion agree on the sign, and span 0.33 eV, or 22% of r²SCAN+rVV10's value."}], "states": [{"state": "the path's start", "is": "a minimum", "energy_eV": 0.05, "lengths_Å": {"H116–O99": 2.83, "O104–H116": 0.97, "C154–Cu91": 1.98, "C155–Cu91": 2.29, "O99–Cu83": 1.85}}, {"state": "the saddle", "is": "a saddle", "energy_eV": 1.47, "lengths_Å": {"H116–O99": 1.08, "O104–H116": 1.45, "C154–Cu91": 2.01, "C155–Cu91": 2.75, "O99–Cu83": 2.21}, "angles_deg": {"O104–H116–O99": 146, "Cu83–O99–H116": 70}, "imaginary_wavenumber_per_cm": 263, "bonded_neighbours_Å": {"Cu83": "O76 1.85, O104 1.97, O99 2.21", "Cu91": "O74 1.91, C154 2.01", "O99": "H116 1.08, C155 1.31, Cu83 2.21", "O104": "Cu96 1.84, Cu88 1.87, Cu83 1.97", "H116": "O99 1.08", "C154": "H151 1.10, C155 1.40, C153 1.52, Cu91 2.01", "C155": "O99 1.31, C154 1.40, C156 1.50"}, "bader_charges_e": {"Cu83": 0.56, "Cu91": 0.5, "O99": -1.25, "O104": -1.13, "H116": 0.64, "C154": -0.15, "C155": 0.65}, "gap_eV": {"r²SCAN+rVV10": 1.12, "HSE06-D3(BJ)": 2.35}, "dipole_e_Å": 0.34, "other_bonds_since_the_reactants": "Cu67–Cu83 and Cu82–Cu91 parted"}, {"state": "the path's end", "is": "a minimum", "energy_eV": 1.45, "lengths_Å": {"H116–O99": 0.99, "O104–H116": 1.87, "C154–Cu91": 2.0, "C155–Cu91": 2.63, "O99–Cu83": 2.29}, "bonded_neighbours_Å": {"Cu83": "O76 1.86, O104 1.91, Cu88 2.40, Cu64 2.41, Cu96 2.44, Cu89 2.51", "Cu91": "O74 1.89, C154 2.00", "O99": "H116 0.99, C155 1.33", "O104": "Cu96 1.83, Cu88 1.86, Cu83 1.91", "H116": "O99 0.99", "C154": "H151 1.10, C155 1.39, C153 1.52, Cu91 2.00", "C155": "O99 1.33, C154 1.39, C156 1.50"}, "bader_charges_e": {"Cu83": 0.56, "Cu91": 0.52, "O99": -1.22, "O104": -1.11, "H116": 0.64, "C154": -0.13, "C155": 0.58}, "gap_eV": {"r²SCAN+rVV10": 1.11, "HSE06-D3(BJ)": 2.33}, "dipole_e_Å": 0.42, "other_bonds_since_the_reactants": "Cu83–Cu88, Cu83–Cu89 and Cu83–O104 formed, and Cu67–Cu83 and Cu82–Cu91 parted"}, {"state": "the surface after the step", "is": "a minimum", "bonded_neighbours_Å": {"Cu83": "O104 1.86, O76 1.88, Cu96 2.40, Cu88 2.45, Cu89 2.48, Cu64 2.48", "Cu91": "O74 1.89, Cu59 2.44, Cu67 2.49, Cu66 2.66, Cu62 2.69, Cu86 2.72, Cu82 2.75", "O104": "Cu96 1.82, Cu88 1.84, Cu83 1.86"}, "bader_charges_e": {"Cu83": 0.51, "Cu91": 0.35, "O104": -1.06}, "gap_eV": {"r²SCAN+rVV10": 0.77, "HSE06-D3(BJ)": 1.84}, "band_edges_from_the_vacuum_eV": {"r²SCAN+rVV10": {"highest_filled": -4.06, "lowest_empty": -3.29}, "HSE06-D3(BJ)": {"highest_filled": -4.8, "lowest_empty": -2.96}}, "dipole_e_Å": 0.0, "other_bonds_since_the_reactants": "Cu59–Cu91, Cu62–Cu91, Cu67–Cu91, Cu83–Cu88, Cu83–Cu89, Cu83–O104 and Cu86–Cu91 formed, and Cu67–Cu83 parted"}, {"state": "the leaving gas", "is": "a molecule of C₆H₁₂O", "lengths_Å": {"H116–O99": 0.96}, "bonded_neighbours_Å": {"O99": "H116 0.96, C155 1.37", "H116": "O99 0.96", "C154": "H151 1.08, C155 1.34, C153 1.50", "C155": "C154 1.34, C156 1.49, O99 1.37"}, "bader_charges_e": {"O99": -1.15, "H116": 0.57, "C154": -0.02, "C155": 0.47}, "homo_lumo_gap_eV": {"r²SCAN+rVV10": 4.95, "HSE06-D3(BJ)": 5.25}}], "vibrations_at_its_top": {"method": "r²SCAN+rVV10, harmonic, with imaginary wavenumbers written as negative", "moving_atoms": "C6H13Cu2O3", "zero_point_energy_less_the_reactants_eV": -0.07, "wavenumbers_per_cm": [3711, 3121, 3096, 3086, 3076, 3064, 3050, 3047, 3017, 2995, 2989, 2985, 2020, 1526, 1501, 1493, 1489, 1479, 1475, 1445, 1402, 1386, 1377, 1345, 1336, 1307, 1273, 1263, 1229, 1128, 1094, 1074, 1072, 1021, 1003, 935, 888, 862, 807, 805, 787, 743, 602, 588, 553, 543, 518, 508, 477, 436, 429, 367, 318, 295, 292, 236, 224, 215, 203, 171, 164, 154, 137, 134, 118, 108, 97, 89, 81, 71, 35, -286]}, "positions_Å": {"the saddle": "O74 2.99 -2.69 13.03; O76 3.12 3.00 12.94; Cu83 1.64 2.64 14.00; Cu88 -0.19 4.20 14.00; Cu91 2.83 -1.16 14.17; Cu96 -0.34 1.22 13.89; O99 1.98 1.74 15.98; O104 -0.04 2.64 15.02; H116 0.96 2.06 15.89; H151 4.04 0.66 15.23; C152 5.23 -0.30 17.47; C153 4.22 -1.05 16.61; C154 3.42 -0.08 15.75; C155 2.27 0.49 16.29; C156 1.42 -0.17 17.34; C157 0.15 0.60 17.69; H158 5.79 -0.98 18.11; H159 4.74 0.45 18.10; H160 5.94 0.23 16.82; H161 3.54 -1.64 17.24; H162 4.76 -1.78 16.00; H163 1.18 -1.19 17.03; H164 2.05 -0.27 18.23; H165 0.38 1.61 18.05; H166 -0.39 0.08 18.48; H167 -0.51 0.70 16.83", "the surface after the step": "Cu59 4.35 0.11 11.88; Cu62 1.52 -3.20 11.84; Cu64 1.75 2.95 11.80; Cu66 4.48 -3.17 11.82; Cu67 1.42 -0.07 11.88; O74 3.01 -3.31 12.91; O76 3.08 2.74 13.11; Cu82 5.71 -1.42 13.77; Cu83 1.59 2.67 14.26; Cu86 0.39 -1.71 13.84; Cu88 -0.24 4.26 13.90; Cu89 3.38 4.36 13.98; Cu91 3.02 -1.44 13.21; Cu96 -0.35 1.30 13.91; O104 -0.13 2.77 14.96"}}], "rates": {"about": "Rates are by transition-state theory, from each named method's energies on r²SCAN+rVV10's structures, with a value for each temperature. The spread is the range of the methods' logarithms. rev-vdW-DF2 and optB88-vdW are close kin, so their agreement shows little. Gases are ideal, with their translation, rigid rotation, symmetry number and spin. Calculated vibrations are r²SCAN+rVV10's harmonic ones, of the whole molecule and of the surface's light atoms that it engages. A small imaginary one counts as real, and any under 50 cm⁻¹ is raised to that. Every site is taken to cover 0.2 nm², to match the calculated one, to ignore its neighbours and to trap each molecule that strikes it while it's empty. Desorption follows from that by detailed balance. “At once” marks a constant over kT/h, about 10¹³ s⁻¹, where this theory fails and no spread is given. A reaction's rate is how fast an unreacted site is converted for good, if that were its only reaction. A layer's group that leaves as a molecule counts as lost only once it's in the gas. Tunnelling, other conformers and a weakly bound molecule's free gliding are left out, so the spread isn't the whole error. These are single steps on an ideal face, and not rates of growth.", "celsius": [150, 250, 350, 450], "reactions": [{"equation": "C₆H₁₁O* + H* → C₆H₁₂O", "vibrations": "calculated", "over_its_transition_state": {"log10_prefactor_per_second_at_250_C": 12.2, "arrhenius_activation_energy_eV_at_250_C": {"r²SCAN+rVV10": 1.4, "rev-vdW-DF2": 1.35, "optB88-vdW": 1.37, "HSE06-D3(BJ)": 1.52}, "log10_rate_constant_per_second": {"r²SCAN+rVV10": [-4.5, -1.3, 0.9, 2.5], "rev-vdW-DF2": [-3.8, -0.8, 1.3, 2.8], "optB88-vdW": [-4.1, -0.9, 1.2, 2.7], "HSE06-D3(BJ)": [-5.9, -2.4, -0.1, 1.6], "spread": [2.1, 1.6, 1.4, 1.2]}}, "log10_reverse_rate_constant_per_second": {"r²SCAN+rVV10": [12.8, 12.6, 12.6, 12.5], "rev-vdW-DF2": [12.8, 12.7, 12.6, 12.6], "optB88-vdW": [12.8, 12.7, 12.6, 12.5], "HSE06-D3(BJ)": ["at once", 12.9, 12.8, 12.7], "spread": [null, 0.3, 0.2, 0.2]}, "desorption_of_its_by_product": {"log10_prefactor_per_second_at_250_C": 19.2, "arrhenius_activation_energy_eV_at_250_C": {"r²SCAN+rVV10": 1.43, "rev-vdW-DF2": 1.14, "optB88-vdW": 1.47, "HSE06-D3(BJ)": 1.44}, "log10_rate_constant_per_second": {"r²SCAN+rVV10": [2.2, 5.5, 7.6, 9.2], "rev-vdW-DF2": [5.5, 8.2, 9.9, 11.2], "optB88-vdW": [1.6, 5.0, 7.3, 8.9], "HSE06-D3(BJ)": [2.0, 5.3, 7.5, 9.1], "spread": [3.9, 3.2, 2.6, 2.3]}}, "log10_rate_per_site_per_second": {"r²SCAN+rVV10": [-15.0, -8.5, -4.0, -0.8], "rev-vdW-DF2": [-11.1, -5.3, -1.4, 1.4], "optB88-vdW": [-15.2, -8.6, -4.1, -0.9], "HSE06-D3(BJ)": [-17.0, -10.0, -5.4, -2.0], "spread": [5.9, 4.7, 4.0, 3.4]}}]}, "run_times": ["r²SCAN+rVV10 relaxation, with the learned potential PET-MAD choosing the steps, 2 runs (165 to 184 atoms): 59 to 255 s each on 16 vCPUs (AMD EPYC, Intel Xeon).", "r²SCAN+rVV10 single point, with a search for lower electronic states, 7 runs (165 to 184 atoms): 256 to 473 s each on 16 vCPUs (AMD EPYC, Intel Xeon).", "search for the step's paths with the learned potential PET-MAD and D3(BJ) (184 atoms): 6,837 s on 32 vCPUs (Intel Xeon).", "r²SCAN+rVV10 search for saddles and their ends in the DFT code, with the learned potential PET-MAD choosing the steps (184 atoms): 2,004 s on 16 vCPUs (Intel Xeon).", "r²SCAN+rVV10 relaxation of a molecule in the DFT code, with the learned potential PET-MAD choosing the steps (19 atoms): 258 s on 8 vCPUs (Intel Xeon).", "r²SCAN+rVV10 single point of a molecule in the DFT code, with a search for lower electronic states (19 atoms): 41 s on 8 vCPUs (AMD EPYC).", "rev-vdW-DF2 single point of a molecule in the DFT code, with a search for lower electronic states (19 atoms): 35 s on 8 vCPUs (AMD EPYC).", "optB88-vdW single point of a molecule in the DFT code, with a search for lower electronic states (19 atoms): 34 s on 8 vCPUs (AMD EPYC).", "HSE06-D3(BJ) single point of a molecule in the DFT code, with a search for lower electronic states (19 atoms): 47 s on 8 vCPUs (AMD EPYC).", "rev-vdW-DF2 single point, with a search for lower electronic states (184 atoms): 104 s on 16 vCPUs (AMD EPYC).", "optB88-vdW single point, with a search for lower electronic states (184 atoms): 139 s on 16 vCPUs (Intel Xeon).", "HSE06-D3(BJ) single point, with a search for lower electronic states (184 atoms): 805 s on 16 vCPUs (AMD EPYC).", "rev-vdW-DF2 single points on 3 structures in the DFT code, with a search for lower electronic states (184 atoms): 1,150 s on 16 vCPUs (Intel Xeon).", "optB88-vdW single points on 3 structures in the DFT code, with a search for lower electronic states (184 atoms): 1,024 s on 16 vCPUs (Intel Xeon).", "HSE06-D3(BJ) single points on 3 structures in the DFT code, with a search for lower electronic states (184 atoms): 6,850 s on 16 vCPUs (Intel Xeon).", "r²SCAN+rVV10 force constants by finite differences in the DFT code, 11 runs (165 to 184 atoms): 331 to 7,427 s each on 16 vCPUs (AMD EPYC, Intel Xeon).", "r²SCAN+rVV10 force constants by finite differences in the DFT code (19 atoms): 523 s on 8 vCPUs (AMD EPYC)."]}